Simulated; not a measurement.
{"formula": "CdZnTe2", "space_group": "R3m", "property": "point defect", "of": {"defect": "interstitial Te"}, "method": {"name": "r²SCAN+rVV10 supercell at one k-point, searched from several starting structures in PBEsol, corrected for its size, and set against HSE06's band edges", "program": "VASP 6.6.1, with our DFT code for the band edges and the permittivity, and pydefect 0.10.1 for the correction", "known_error": "This sort of defect wasn't checked systematically, but donors' levels deeper than 0.1 eV were 0.4 eV from measured ones on average, and anion vacancies' 0.6 eV; formation energies were 0.5 eV off for Schottky and Frenkel pairs, nearly all in halides, and a like calculation of neutral oxygen vacancies was 0.8 eV off."}, "notes": ["Charges from +2 to −2 were calculated, in a supercell of 48 atoms whose images lie 11.8 Å apart. There, at one mean-value k-point, away from Γ, VASP relaxed 16 defect structures with PBEsol, and then, with r²SCAN+rVV10, the best at each charge that the defect held. A relaxation stops, often at its first step in the second functional, once it is predicted to gain under 4 meV more in the first or 8 meV in the second, and that gain is counted. One that runs out of steps may have up to 50 meV left. The size correction (after Kumagai and Oba) uses a static permittivity of 10.5 to 10.7 by axis.", "Each charge's spin was chosen at a k-point that splits degenerate levels, and in PBEsol unless another came close there, so a higher one may be the true one. Only its likeliest places were calculated, so a lower one may have been missed. Only the nearest neighbours are listed, so longer bonds may be left out.", "The remaining notes are on the crystal's structure and ground state.", "The gap in r²SCAN+rVV10 is typically 20 to 30% too narrow, by our tests.", "With spin–orbit coupling a gap in r²SCAN+rVV10 is usually too narrow, so it needn't be nearer the real one than the gap without."], "caution": "Some of these results are doubtful; see the notes after them.", "structure": {"cell": {"a": 4.446, "c": 21.933}, "sites": [["Cd", "3a", 0, 0, 0], ["Zn", "3a", 0, 0, 0.4977], ["Te", "3a", 0, 0, 0.128], ["Te", "3a", 0, 0, 0.6176]], "relaxed_in": "r²SCAN+rVV10", "starting_structure": "a calculated one from the Alexandria database"}, "values": {"stable_charges": null, "transition_levels": null, "formation_energy_with_fermi_level_at_valence_band_top_eV": null, "formation_energy_with_fermi_level_in_mid_gap_eV": null}, "ground_state": {"method": "r²SCAN+rVV10", "program": "our DFT code", "energy_above_hull_meV_per_atom": 21, "magnetic_order": "none"}, "notes_on_the_results": {"notes": ["The band edges are HSE06's, by our DFT code, 1.7 eV apart. Aligned by the mean electrostatic potential, HSE06's valence-band top lies 0.23 eV below r²SCAN+rVV10's, and its conduction-band bottom 0.22 eV above r²SCAN+rVV10's, whose gap is 1.23 eV with the supercell's settings. These values leave out spin–orbit coupling, which narrows the ground state's gap by 0.27 eV. Unless it is said below, a deep level stays put while those edges move, so its depth changes by that edge's shift.", "The defect's levels aren't settled, since at a charge of −2 the whole cell rearranged. Started from the same rearrangement, the perfect supercell gains nothing that matters in PBEsol, so the rearrangement is the defect's own, and reaches too far for this cell.", "The study goes on without counting those runs of the defect, so none of the numbers below is settled. As the Fermi level rises through the gap, the defect's charge goes from +1 to 0. (+1/0) lies 0.21 eV above the valence-band top and 1.47 eV below the conduction-band bottom.", "At a charge of 0, it has 1 Zn at 2.52 Å, 1 Te at 2.75 Å and 1 Cd at 3.02 Å, and one Te atom has moved 1.3 Å away from it. At a charge of +1, with one unpaired electron and 56% of the atoms' spin on two Te, it has 1 Zn at 2.58 Å, 1 Te at 2.71 Å and 1 Cd at 3.09 Å, and one Te atom has moved 1.1 Å away from it.", "Formation energy, not settled: 1.84 eV with the Fermi level in mid-gap (1.62 eV at the valence-band top and 1.84 eV at the conduction-band bottom), under the conditions of growth that favour the defect most, with a chemical potential, counted from the element at 0 K, of 0.00 eV for Te, in equilibrium with elemental Te. Under the conditions that favour it least, it costs 1.03 eV more. These energies put the crystal 21 meV per atom above its competing phases of other formulas, which is within the functional's error, so it is taken as level with them, which narrows the chemical potentials' range or fixes them.", "At a charge of +1 the defect can capture an electron from the conduction-band bottom, which frees 1.47 eV. Its luminescence isn't settled, since its levels aren't, so these numbers are only for information. The atoms then move, by 6.1 amu^½ Å in mass-weighted distance, and give 0.20 eV to phonons, so the emission peaks at 1.27 eV. Of that relaxation, 0.06 eV is the correction for the cell's size, mostly for the ions' polarisation beyond it. The motion and its forces are only those within the cell. By the forces that set off that motion, the phonons' mean energy is 16 meV, and so the Huang–Rhys factor is 13. That makes the band 0.13 eV wide at half its height in the cold, and 0.25 eV at 300 K. The two states' parabolas cross 2.0 eV up, which is the classical barrier to capture without light. Any error in HSE06's gap passes into these energies.", "At a charge of −2 at least one starting structure didn't settle, or rearranged the whole cell, and is left out.", "These further numbers aren't settled. Another state at a charge of −2 isn't counted, since the whole cell rearranged. If it is counted, then by r²SCAN+rVV10's own states, at +2, +1, 0, −1 and −2, the uncounted state at a charge of −2 misses being stable by 0.54 eV.", "The remaining notes are on the crystal's structure and ground state.", "Another structure of this formula, one from the Materials Project in space group I-42d, lies 18 meV per atom below the crystal."]}, "run_times": {"this_property": ["Our DFT code, r²SCAN single point, 2 runs (4 atoms): 6 s (108 k-points) and 7 s (338 k-points) on 4 vCPUs (AMD EPYC).", "Our DFT code, r²SCAN single point with band energies, 3 runs (4 atoms): from 4 s (108 k-points, bands at 3 k-points) to 15 s (196 k-points, bands at 4 k-points) on 4 vCPUs (AMD EPYC), summing to 27 s.", "Our DFT code, HSE06 single point (4 atoms, 108 k-points): 17 s on 16 vCPUs (AMD EPYC).", "Our DFT code, r²SCAN DFPT Γ-point phonons, permittivity and Born charges with their ground state (4 atoms, 196 k-points, 784-point k-mesh for the density and further k-points of its own for the field's response): 33 s on 16 vCPUs (AMD EPYC).", "pydefect, finite-size charge corrections, 17 runs: 3 to 4 s each on 4 vCPUs (AMD EPYC), summing to 52 s.", "Its runs, timed or not, include those on the perfect crystal, and any on an element, but not those behind its hull of competing phases."]}}